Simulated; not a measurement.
{"formula": "Cu2HgGeSe2S2", "space_group": "Fmm2", "property": "piezoelectric response", "method": {"name": "r²SCAN, from the Berry phases and stresses of strained cells, the Born charges and the vibrations at Γ, at 0 K", "program": "dft", "known_error": "In our tests of r²SCAN on three crystals like wurtzite, d₃₃ was 2 to 20% from the measured one, and a soft crystal's coefficients, or those whose electrons' and atoms' parts largely cancel, can be much further off."}, "notes": ["The coefficients are the independent ones of one domain, in Voigt's notation, with x along a and y in the plane of a and b. e is for a held strain, and d for a free crystal.", "The values leave out spin–orbit coupling.", "The remaining notes are on the crystal's structure and ground state.", "r²SCAN puts Cu's and Ag's filled d levels too high, so such a compound's gap is typically 0.6 to 1.1 eV too narrow, and can close."], "caution": "Some of these results are doubtful; see the notes after them.", "values": {"largest_longitudinal_e_C_per_m2": null, "largest_longitudinal_d_pC_per_N": null, "largest_shear_d_pC_per_N": null, "size_of_hydrostatic_d_pC_per_N": null, "largest_longitudinal_g_mV_m_per_N": null, "largest_thickness_coupling_k2_percent": null, "largest_shear_thickness_coupling_k2_percent": null, "largest_clamped_film_e31f_C_per_m2": null, "largest_harvesting_figure_GPa": null, "e_C_per_m2": null, "d_pC_per_N": null}, "structure": {"cell": {"a": 7.966, "b": 8.006, "c": 10.794}, "sites": [["Cu", "8b", 0.25, 0.25, 0], ["Hg", "4a", 0, 0, 0.2334], ["Ge", "4a", 0, 0, 0.7306], ["Se", "8c", 0, 0.2288, 0.8725], ["S", "8d", 0.2246, 0, 0.6008]], "relaxed_in": "r²SCAN", "starting_structure": "a calculated one from the Open Quantum Materials Database"}, "ground_state": {"method": "r²SCAN", "program": "dft", "energy_above_hull_meV_per_atom": 23, "magnetic_order": "none"}, "notes_on_the_results": {"notes": ["The numbers that follow are only as calculated, and are too unsure to count as results. In r²SCAN the least direct gap is only 0.22 eV, under our limit of 0.3 eV, below which the response to a field may not be converged.", "Piezoelectric stress coefficients, with x along a and y in the plane of a and b: e₁₅ = −0.46, e₂₄ = 0.31, e₃₁ = 0.12, e₃₂ = 0.32 and e₃₃ = 0.13 C/m². Strain coefficients, for a free crystal, as calculated but too unsure to count: d₁₅ = −13.7, d₂₄ = 9.1, d₃₁ = 0.5, d₃₂ = 2.6 and d₃₃ = −0.5 pC/N.", "Elastic constants, with the atoms free and no field: C₁₁ = 108, C₁₂ = 35.7, C₁₃ = 58.9, C₂₂ = 124, C₂₃ = 57.0, C₃₃ = 87.2, C₄₄ = 34.4, C₅₅ = 33.8 and C₆₆ = 16.3 GPa.", "The longitudinal e is largest in size along (x, y, z) = (0.00, 0.78, 0.62), at +0.39 C/m². Of that, −0.73 comes from the electrons with the atoms held, and +1.12 from the atoms' shifts.", "A plate's most nearly longitudinal thickness vibration has a coupling k² of up to 0.8%, with the plate's normal along (x, y, z) = (0.00, 0.73, 0.68). Along it, the static permittivity with the cell held is 17.2, and the stiffness against stretching is 117 GPa. A shear thickness vibration's k² is up to 3.5%, with the normal along a. Its motion is along (x, y, z) = (0.00, 0.00, 1.00), with an e of 0.46 C/m² in size and a stiffness at zero field of 33.8 GPa. The static permittivity along that normal is 19.8.", "In a film that its substrate holds in the plane, the transverse coefficient e₃₁,f, which is the charge on its faces for a stretch in the plane, is up to 0.52 C/m² in size, with the film's normal along (x, y, z) = (0.75, 0.00, 0.66). With that normal, e₃₁,f is +0.52 C/m² for a stretch along (x, y, z) = (−0.66, 0.00, 0.75), against +0.34 for one across that. Of the +0.52, −0.71 comes from the electrons with the atoms held, and +1.23 from the atoms' shifts. The harvesting figure e₃₁,f²/ε is up to 1.7 GPa, with the normal along (x, y, z) = (0.74, 0.00, 0.67), where the film's relative permittivity is 18.0.", "In size, the largest longitudinal d is 5.2 pC/N, along (x, y, z) = (0.81, 0.00, 0.59). The largest voltage coefficient g of a plate with electrodes on its faces, which is d over the free crystal's permittivity, both along its normal, is 31.1 mV m/N, along (x, y, z) = (0.78, 0.00, 0.62). The largest shear coefficient of any cut is 13.7 pC/N in size, with the field along a, and the shear in a plane that contains the field. The hydrostatic coefficient, which is the polarisation that an equal pressure on all sides gives, is 2.6 pC/N in size. For a field along the polar axis, in whichever sense gives the larger result, the least of the three principal strain coefficients is −0.5 pC/N. That is no further from zero than its error of 0.8 pC/N, so its sign isn't settled."]}, "run_times": {"this_property": ["r²SCAN DFPT Γ-point phonons, permittivity and Born charges with their ground state (8 atoms, 245 k-points, 11×11×11 k-mesh for the density and further k-points of its own for the field's response): 2.1 min on 16 vCPUs (AMD EPYC).", "r²SCAN single point with Berry-phase polarisation (8 atoms, 8×8×8 k-mesh): 2.2 min on 4 vCPUs (AMD EPYC).", "r²SCAN single point with Berry-phase polarisation, 6 runs (8 atoms, 8×8×8 k-mesh): 49 to 67 s each on 16 vCPUs (AMD EPYC), summing to 5.5 min.", "Together these used 2.2 vCPU-hours."]}}